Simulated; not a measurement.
{"formula": "SrZrSiO5", "space_group": "C2/c", "property": "infrared spectrum", "method": {"name": "r²SCAN, from the harmonic vibrations at Γ and the Born charges", "program": "dft", "known_error": "In our tests of r²SCAN on 200 measured infrared and Raman lines of 41 crystals, half of the frequencies were within 1.6% and nine in ten within 7%, soft ones worst, but no intensity was compared with a measurement."}, "notes": ["By symmetry, the optical modes are 9Ag + 12Bg, seen in Raman spectra alone; and 11Au + 13Bu, seen in infrared spectra alone.", "Only a few kinds of bond are examined in naming a mode's motion, so it may also stretch others.", "The lines are at their harmonic, transverse frequencies. Stability away from Γ wasn't calculated. Intensities are areas, averaged over directions and for a mole of the formula as it's written. A relative one has the largest as 100, and is null where symmetry forbids the line. Brackets give the direction of the field that is absorbed. Only the main shares of the kinetic energy are given.", "The remaining notes are on the crystal's structure and ground state.", "The gap in r²SCAN is typically 20 to 30% too narrow, by our tests."], "caution": "Some of these results are doubtful; see the notes after them.", "structure": {"cell": {"a": 6.883, "b": 9.187, "c": 7.451, "beta": 113.41}, "sites": [["Sr", "4e", 0, 0.3348, 0.25], ["Zr", "4a", 0, 0, 0], ["Si", "4e", 0, 0.683, 0.25], ["O", "4e", 0, 0.078, 0.25], ["O", "8f", 0.0968, 0.2138, 0.6245], ["O", "8f", 0.1792, 0.4264, 0.9017]], "relaxed_in": "r²SCAN", "starting_structure": "a calculated one from the Alexandria database"}, "values": {"infrared_active_lines": 24, "strongest_line_cm-1": 524, "its_intensity_km_per_mol": 1218, "total_intensity_km_per_mol": 8374, "highest_polar_longitudinal_frequency_cm-1": 978, "lines": [{"frequency_cm-1": 24, "symmetry": "Bu (⊥ b)", "relative_intensity": 6, "raman_active": false, "kinetic_energy": "Sr 63%, Zr 20%"}, {"frequency_cm-1": 40, "symmetry": "Bg", "relative_intensity": null, "raman_active": true, "kinetic_energy": "Sr 91%"}, {"frequency_cm-1": 102, "symmetry": "Bg", "relative_intensity": null, "raman_active": true, "kinetic_energy": "O 76%, Si 16%"}, {"frequency_cm-1": 124, "symmetry": "Bu (⊥ b)", "relative_intensity": 10, "raman_active": false, "kinetic_energy": "O 40%, Sr 34%, Zr 25%"}, {"frequency_cm-1": 134, "symmetry": "Au (∥ b)", "relative_intensity": 0, "raman_active": false, "kinetic_energy": "Zr 59%, O 26%"}, {"frequency_cm-1": 151, "symmetry": "Bu (⊥ b)", "relative_intensity": 15, "raman_active": false, "kinetic_energy": "O 65%, Zr 32%"}, {"frequency_cm-1": 153, "symmetry": "Ag", "relative_intensity": null, "raman_active": true, "kinetic_energy": "Sr 68%, O 26%"}, {"frequency_cm-1": 155, "symmetry": "Bg", "relative_intensity": null, "raman_active": true, "kinetic_energy": "Sr 93%"}, {"frequency_cm-1": 190, "symmetry": "Bu (⊥ b)", "relative_intensity": 17, "raman_active": false, "kinetic_energy": "Zr 52%, O 22%"}, {"frequency_cm-1": 200, "symmetry": "Bg", "relative_intensity": null, "raman_active": true, "kinetic_energy": "O 95%", "motion": "turns SiO₄ groups"}, {"frequency_cm-1": 211, "symmetry": "Au (∥ b)", "relative_intensity": 0, "raman_active": false, "kinetic_energy": "Zr 36%, Sr 32%, O 30%"}, {"frequency_cm-1": 215, "symmetry": "Bu (⊥ b)", "relative_intensity": 13, "raman_active": false, "kinetic_energy": "O 42%, Zr 27%, Sr 26%"}, {"frequency_cm-1": 240, "symmetry": "Bu (⊥ b)", "relative_intensity": 22, "raman_active": false, "kinetic_energy": "O 65%, Zr 30%"}, {"frequency_cm-1": 247, "symmetry": "Ag", "relative_intensity": null, "raman_active": true, "kinetic_energy": "O 62%, Sr 30%"}, {"frequency_cm-1": 254, "symmetry": "Au (∥ b)", "relative_intensity": 6, "raman_active": false, "kinetic_energy": "O 56%, Zr 44%"}, {"frequency_cm-1": 268, "symmetry": "Bg", "relative_intensity": null, "raman_active": true, "kinetic_energy": "O 83%, Si 17%"}, {"frequency_cm-1": 268, "symmetry": "Bu (⊥ b)", "relative_intensity": 49, "raman_active": false, "kinetic_energy": "O 55%, Zr 36%"}, {"frequency_cm-1": 279, "symmetry": "Au (∥ b)", "relative_intensity": 54, "raman_active": false, "kinetic_energy": "O 44%, Zr 36%, Sr 16%"}, {"frequency_cm-1": 300, "symmetry": "Bg", "relative_intensity": null, "raman_active": true, "kinetic_energy": "O 74%, Si 25%", "motion": "shifts SiO₄ groups"}, {"frequency_cm-1": 302, "symmetry": "Ag", "relative_intensity": null, "raman_active": true, "kinetic_energy": "O 86%"}, {"frequency_cm-1": 306, "symmetry": "Au (∥ b)", "relative_intensity": 3, "raman_active": false, "kinetic_energy": "O 44%, Zr 42%"}, {"frequency_cm-1": 307, "symmetry": "Bu (⊥ b)", "relative_intensity": 7, "raman_active": false, "kinetic_energy": "O 97%", "motion": "turns SiO₄ groups"}, {"frequency_cm-1": 326, "symmetry": "Bg", "relative_intensity": null, "raman_active": true, "kinetic_energy": "O 88%"}, {"frequency_cm-1": 370, "symmetry": "Ag", "relative_intensity": null, "raman_active": true, "kinetic_energy": "O 99%", "motion": "bends SiO₄ groups"}, {"frequency_cm-1": 383, "symmetry": "Au (∥ b)", "relative_intensity": 28, "raman_active": false, "kinetic_energy": "O 94%", "motion": "bends SiO₄ groups"}, {"frequency_cm-1": 415, "symmetry": "Ag", "relative_intensity": null, "raman_active": true, "kinetic_energy": "O 99%", "motion": "bends SiO₄ groups"}, {"frequency_cm-1": 425, "symmetry": "Au (∥ b)", "relative_intensity": 6, "raman_active": false, "kinetic_energy": "O 92%", "motion": "bends SiO₄ groups"}, {"frequency_cm-1": 481, "symmetry": "Bu (⊥ b)", "relative_intensity": 20, "raman_active": false, "kinetic_energy": "O 64%, Si 32%", "motion": "bends SiO₄ groups"}, {"frequency_cm-1": 485, "symmetry": "Ag", "relative_intensity": null, "raman_active": true, "kinetic_energy": "O 94%"}, {"frequency_cm-1": 509, "symmetry": "Au (∥ b)", "relative_intensity": 13, "raman_active": false, "kinetic_energy": "O 65%, Zr 33%"}, {"frequency_cm-1": 523, "symmetry": "Au (∥ b)", "relative_intensity": 0, "raman_active": false, "kinetic_energy": "O 69%, Si 26%", "motion": "bends SiO₄ groups"}, {"frequency_cm-1": 524, "symmetry": "Bu (⊥ b)", "relative_intensity": 100, "raman_active": false, "kinetic_energy": "O 77%, Si 17%", "motion": "stretches Zr–O"}, {"frequency_cm-1": 529, "symmetry": "Bg", "relative_intensity": null, "raman_active": true, "kinetic_energy": "O 80%, Si 20%", "motion": "bends SiO₄ groups"}, {"frequency_cm-1": 542, "symmetry": "Bu (⊥ b)", "relative_intensity": 49, "raman_active": false, "kinetic_energy": "O 87%", "motion": "stretches Zr–O"}, {"frequency_cm-1": 543, "symmetry": "Bg", "relative_intensity": null, "raman_active": true, "kinetic_energy": "O 73%, Si 26%", "motion": "bends SiO₄ groups"}, {"frequency_cm-1": 554, "symmetry": "Ag", "relative_intensity": null, "raman_active": true, "kinetic_energy": "O 78%, Si 21%", "motion": "bends SiO₄ groups"}, {"frequency_cm-1": 759, "symmetry": "Bg", "relative_intensity": null, "raman_active": true, "kinetic_energy": "O 88%", "motion": "stretches Zr–O"}, {"frequency_cm-1": 826, "symmetry": "Bu (⊥ b)", "relative_intensity": 96, "raman_active": false, "kinetic_energy": "O 56%, Si 44%", "motion": "stretches Si–O antisymmetrically"}, {"frequency_cm-1": 841, "symmetry": "Au (∥ b)", "relative_intensity": 51, "raman_active": false, "kinetic_energy": "O 78%, Si 21%", "motion": "stretches Si–O"}, {"frequency_cm-1": 844, "symmetry": "Bg", "relative_intensity": null, "raman_active": true, "kinetic_energy": "O 59%, Si 41%", "motion": "stretches Si–O antisymmetrically"}, {"frequency_cm-1": 849, "symmetry": "Bu (⊥ b)", "relative_intensity": 68, "raman_active": false, "kinetic_energy": "O 59%, Si 41%", "motion": "stretches Si–O antisymmetrically"}, {"frequency_cm-1": 859, "symmetry": "Ag", "relative_intensity": null, "raman_active": true, "kinetic_energy": "O 74%, Si 26%", "motion": "stretches Si–O"}, {"frequency_cm-1": 869, "symmetry": "Au (∥ b)", "relative_intensity": 53, "raman_active": false, "kinetic_energy": "O 74%, Si 26%", "motion": "stretches Si–O"}, {"frequency_cm-1": 885, "symmetry": "Ag", "relative_intensity": null, "raman_active": true, "kinetic_energy": "O 84%, Si 16%", "motion": "stretches Si–O"}, {"frequency_cm-1": 957, "symmetry": "Bg", "relative_intensity": null, "raman_active": true, "kinetic_energy": "O 71%, Si 29%", "motion": "stretches Si–O antisymmetrically"}]}, "ground_state": {"method": "r²SCAN", "program": "dft", "energy_above_hull_meV_per_atom": 18, "magnetic_order": "none"}, "notes_on_the_results": {"notes": ["The second strongest line, at 826 cm⁻¹, is 96% as strong as the strongest, so a small error could make them change places.", "The Born charges, as means over directions and each element's atoms, are 2.49 for Sr, 5.48 for Zr, 3.49 for Si and −2.29 for O. A line's dipole needn't follow from the mean Born charges, since their principal values run from 4.45 to 6.87 for Zr and from −5.12 to −1.20 for O.", "The polar mode at 24 cm⁻¹ is so soft that a small error in the forces would move it far."]}, "run_times": {"this_property": ["r²SCAN DFPT Γ-point phonons, permittivity and Born charges with their ground state (16 atoms, 45 k-points, further k-points of its own for the field's response): 33 s on 16 vCPUs (AMD EPYC)."]}}